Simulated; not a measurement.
{"step": "Ta(N(CH3)2)* → Ta(CH3NCH2)* + H*", "face": "ε-TaN(10-11)", "about": "Part of a network of reactions for the thermal atomic layer deposition of TaN on itself. The slab was cut from the crystal at rev-vdW-DF2's lattice (a = 5.210, c = 2.913 Å), and is 9.2 Å thick, with its lowest 58% of atoms held and N outermost. In rev-vdW-DF2 it had the lowest surface energy of 12 endings with the film's own formula, of 4 low-index faces that aren't polar, each in its smallest cell. In rev-vdW-DF2's tests of this slab with Cl, CO and an adatom, a finer k-mesh than the energies' moved an energy of adsorption by up to 0.02 eV (0.7%), a wider cell (where the site was the same) by 0.006 eV (0.3%), and more held layers by 0.03 eV (1.1%), where the percentages are of those energies' mean size. Vibrations are taken on a rigid slab, so by the reduced mass the stretch of a bond to one of its N, other than H's, can be a quarter or more too low. The film is taken to be this form of the crystal, though it may grow in another, or be amorphous.", "method": "Plane-wave PAW DFT in our DFT code. rev-vdW-DF2 made the structures and vibrations, from starts that learned potentials proposed, and r²SCAN+rVV10, optB88-vdW and RPBE are single points on those structures. optB88-vdW is close kin to rev-vdW-DF2, so their agreement shows little, and RPBE has no dispersion, so it binds large fragments too weakly. A star marks what is adsorbed. Each fragment is alone in its cell on a clean face, where a film that grows is crowded and rough. Energies are electronic, with no zero-point energy unless they say so. The slab is Ta48N48, with its lowest 56 atoms held, in a cell of 1.12 nm² by 27.5 Å, with a dipole correction. Its k-mesh is 2×2 shifted for structures and 3×3 shifted for energies, which are extrapolated from a Gaussian smearing of 0.2 eV. Each energy had a search for lower electronic states. rev-vdW-DF2's also tested for a magnet, and the other methods have spin only where it found one. Wavenumbers are with the slab held still, so by the reduced mass the stretch of a bond to one of its atoms is too low, by up to about half where that atom is much the lighter. Reactants and products are each at their lowest found, and apart, from runs that aren't among those timed here. Atoms count as bonded within 1.22 times the sum of their covalent radii plus 0.1 Å, and hollows of different stacking aren't told apart.", "search": "The learned potential PET-MAD began 18 scans and 40 guesses with the bonds half made, and refined the lowest, which it also tried at 24 other places. Another learned potential climbed from 32 copies of the lowest tops. DFT tried 3 of the lowest paths, and a lower one may exist. Moves between sites and conformers are taken to be faster than the step. One calculator jumped between all these structures, which is the likely cause of any warning on its trajectory's energy.", "known_errors": ["Against 15 barriers of small molecules on Ru, Rh, Ir and NiAl, derived from measurements (three are those of functionals that match molecular beams, one of them RPBE), the mean absolute error was 0.41 eV (46% of the mean size) in rev-vdW-DF2, 0.50 (55%) in r²SCAN+rVV10, 0.35 (39%) in optB88-vdW and 0.16 (18%) in RPBE. On average rev-vdW-DF2 put the 7 from the gas 0.56 eV (77%) too low, the 5 splittings on the surface 0.29 eV (31%) too low and the 3 recombinations 0.28 eV (22%) too high. In rev-vdW-DF2, 29 differences between them of over 0.2 eV (0.87 on average) were 58% off, and 86% had the right sign. So rev-vdW-DF2 missed our pass mark (0.2 eV and 25%, with differences under 50% off and 85% right in sign). RPBE met it. Trends between faces are barely tested. No measured case had a halogen, a precursor or a large ligand, or was on Mo or a silicide.", "In all 26 whole reactions that were checked against tabulated enthalpies (of metal halides, carbonyls and RuO₄), all four methods put the way from the gaseous precursor to the film too far uphill, by a mean 1.6 to 1.9 eV a molecule (47% to 57% of the mean size). Their spread doesn't show this error, and how it's shared among the steps is unknown.", "A random 162 steps were searched again on PET-MAD alone, about three times as hard and from another seed. In rev-vdW-DF2 its top was over 0.1 eV lower (about 14% of a typical barrier) in 24, and that much higher in 11. Only 10 of the lower ones were converged saddles that lead to the products, and those were at most 0.5 eV lower.", "As a test of the program alone, VASP made r²SCAN+rVV10 single points on the same structures for 1099 steps of smaller fragments without spin. Its barriers differed from our DFT code's by a mean 0.004 eV (0.6% of their mean size), and by at most 0.03."], "outcome": "The top is a saddle that was converged on DFT's forces, with a negative curvature along its mode. DFT relaxations from its two sides gave the structures before and after it. Those could stop at 0.05 eV/Å, so either may be a shelf and no true minimum.", "top_above_the_reactants_eV": {"rev-vdW-DF2": 0.51, "r²SCAN+rVV10": 0.51, "optB88-vdW": 0.56, "RPBE": 0.65, "range": "0.14 eV, 25% of their mean size (0.05 eV without RPBE)"}, "reaction_energy_eV": {"rev-vdW-DF2": -1.08, "r²SCAN+rVV10": -1.16, "optB88-vdW": -1.02, "RPBE": -0.75, "range": "0.41 eV, 41% of their mean size (0.14 eV without RPBE)", "signs": "agree"}, "rates": {"about": "By transition-state theory, at kT/h over the highest in free energy of the top and the two sides, with no tunnelling, diffusion or count of equivalent paths. Where two fragments meet, a constant is per site, and is to be multiplied by both coverages. The adsorbate's atoms vibrate harmonically on a rigid slab, with imaginary modes and those under 50 cm⁻¹ raised to that, which understates the entropy of what is loosely bound.", "°C": [200, 300, 400], "forward": {"rev-vdW-DF2_zero_point_change_to_the_top_eV": -0.15, "rev-vdW-DF2_prefactor_over_the_top_at_300_°C_per_s": "1.8e+12", "log10_rate_constant_per_s": {"rev-vdW-DF2": [8.4, 9.1, 9.6], "r²SCAN+rVV10": [8.4, 9.1, 9.6], "optB88-vdW": [7.9, 8.7, 9.3], "RPBE": [6.9, 7.9, 8.6], "range": [1.5, 1.2, 1.0], "range_without_RPBE": [0.5, 0.4, 0.3]}}, "backward": {"rev-vdW-DF2_zero_point_change_to_the_top_eV": -0.04, "rev-vdW-DF2_prefactor_over_the_top_at_300_°C_per_s": "3.8e+13", "log10_rate_constant_per_s": {"rev-vdW-DF2": [-3.1, -0.1, 2.0], "r²SCAN+rVV10": [-3.9, -0.8, 1.4], "optB88-vdW": [-3.0, 0.0, 2.1], "RPBE": [-1.1, 1.6, 3.4], "range": [2.8, 2.4, 2.0], "range_without_RPBE": [0.9, 0.8, 0.7]}}}, "in_rev-vdW-DF2": {"apart": {"Ta(N(CH3)2)*": "Ta to 2 N and 4 Ta", "Ta(CH3NCH2)*": "Ta to 2 N and 4 Ta; C to 1 Ta", "H*": "H to 2 Ta"}, "along_the_path": {"before": {"eV_against_the_top_on_the_structures_mesh": -0.5, "parting_C2–H3_Å": 1.1, "bonded": "Ta to 2 N and 4 Ta"}, "top": {"eV_against_the_top_on_the_structures_mesh": 0.0, "parting_C2–H3_Å": 1.54, "bonded": "Ta to 2 N and 4 Ta; H to 1 Ta"}, "after": {"eV_against_the_top_on_the_structures_mesh": -0.75, "parting_C2–H3_Å": 2.86, "bonded": "Ta to 2 N and 4 Ta; H to 1 Ta"}}, "at_the_top": {"bonds_to_the_slab_Å": {"Ta1–N(s)": [2.0, 2.08], "Ta1–Ta(s)": [2.84, 2.92, 3.1, 3.4], "H3–Ta(s)": [2.19]}, "own_bonds_Å": {"Ta1–C2": 2.4, "Ta1–H3": 1.89, "Ta1–N6": 2.03, "C2–N6": 1.39, "N6–C7": 1.46}, "bader_charge_e": 0.78, "bader_charges_e": {"Ta1": 1.5, "C2": 0.27, "N6": -1.17, "C7": 0.35}, "work_function_eV": {"clean": 4.28, "with_it": 3.8}, "d_band_centre_of_the_bonded_atoms_when_clean_eV": 0.95, "largest_move_of_a_slab_atom_Å": 0.18, "wavenumbers_cm-1": "814i 46 70 94 115 145 170 179 211 323 389 496 550 910 951 1059 1074 1097 1176 1243 1395 1423 1438 1447 1650 2892 2931 2947 3006 3007", "structure_Å": "Ta1 0.00 0.00 1.01; C2 1.26 0.53 2.97; H3 1.79 0.16 1.57; H4 1.90 1.42 3.11; H5 1.63 -0.36 3.49; N6 -0.12 0.73 2.90; C7 -0.70 1.95 3.44; H8 -0.78 1.88 4.54; H9 -1.71 2.08 3.03; H10 -0.10 2.84 3.19; Ta(s) -1.67 0.21 -1.28; Ta(s) 0.34 -2.46 -0.85; Ta(s) 0.28 2.82 -0.88; N(s) 0.40 0.78 -0.88; Ta(s) 2.50 0.14 -0.50; N(s) -1.19 -1.38 0.17"}}, "run_times": ["a search for a fragment's poses with the learned potential PET-MAD (106 atoms): 1,191 s on 16 vCPUs (Intel Xeon).", "a search for a step's saddles with the learned potential PET-MAD (106 atoms): 1,496 s on 16 vCPUs (AMD EPYC).", "rev-vdW-DF2 search for a saddle and its ends in our DFT code, with the learned potential PET-MAD choosing the steps, 2 runs (106 atoms): 1,063 to 2,050 s each on 16 vCPUs (AMD EPYC, Intel Xeon).", "rev-vdW-DF2 relaxation of a slab in our DFT code (96 atoms): 72 s on 16 vCPUs (AMD EPYC).", "rev-vdW-DF2 single point on a slab in our DFT code, with a search for lower electronic states, 2 runs (96 atoms): 88 to 674 s each on 16 vCPUs (AMD EPYC, Intel Xeon).", "r²SCAN+rVV10 single point on a slab in our DFT code, with a search for lower electronic states, 2 runs (96 to 106 atoms): 280 to 288 s each on 16 vCPUs (AMD EPYC).", "optB88-vdW single point on a slab in our DFT code, with a search for lower electronic states, 2 runs (96 to 106 atoms): 127 to 129 s each on 16 vCPUs (AMD EPYC, Intel Xeon).", "RPBE single point on a slab in our DFT code, with a search for lower electronic states, 2 runs (96 to 106 atoms): 103 to 109 s each on 16 vCPUs (AMD EPYC, Intel Xeon).", "searches for saddles and their ends with a learned potential, and not DFT (106 atoms): 11 s on one shared H100.", "a run of our DFT code that needed more memory (106 atoms): 555 s on 16 vCPUs (AMD EPYC).", "rev-vdW-DF2 single point on a slab in our DFT code, with a search for lower electronic states (106 atoms): 1,995 s on 32 vCPUs (Intel Xeon).", "rev-vdW-DF2 force constants of an adsorbate by finite differences in our DFT code, 2 runs (106 atoms): 758 to 852 s each on 16 vCPUs (AMD EPYC)."]}